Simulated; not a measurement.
{"formula": "Fr2LuAgBr6", "space_group": "Fm-3m", "property": "electric field gradients and quadrupole couplings", "method": {"name": "r²SCAN+rVV10", "program": "dft", "known_error": "In our tests on 74 crystals, 83 quadrupole couplings of various elements lay typically 10% from the measured ones, and within 25% four times in five, though small ones can be far off."}, "notes": ["The gradients are for atoms at rest. Vzz is the tensor's principal value of largest size. A coupling is the size of eQVzz/h, for the isotope's tabulated quadrupole moment Q (Stone, IAEA, INDC(NDS)-0833, 2021).", "Spin–orbit coupling is left out, which can move the gradients at and beside Lu. In our tests it moved some heavy elements' by next to nothing, and Bi's in Bi₂Se₃ by over half.", "The remaining notes are on the crystal's structure and ground state.", "Nearly all the compounds of Fr from which the hull is built are copies of like elements' compounds, so a missing competing phase is likelier than usual.", "r²SCAN+rVV10 puts Cu's and Ag's filled d levels too high, so such a compound's gap is typically 1 to 2 eV too narrow, and can close.", "With spin–orbit coupling a gap in r²SCAN+rVV10 is usually too narrow, so it needn't be nearer the real one than the gap without."], "values": {"sites": {"Fr": {"Vzz_1e21_V_per_m2": 0.0}, "Ag": {"Vzz_1e21_V_per_m2": 0.0}, "Lu": {"Vzz_1e21_V_per_m2": 0.0}, "Br": {"Vzz_1e21_V_per_m2": 15.5, "asymmetry": 0.0, "Vzz_axis": "along ⟨100⟩ (along its bonds to Ag and Lu)", "isotope": "79Br", "quadrupole_coupling_size_MHz": 116, "highest_NQR_line_MHz": 57.9}}}, "structure": {"cell": {"a": 11.106}, "sites": [["Fr", "8c", 0.25, 0.25, 0.25], ["Ag", "4a", 0, 0, 0], ["Lu", "4b", 0.5, 0.5, 0.5], ["Br", "24e", 0.2546, 0, 0]], "relaxed_in": "r²SCAN+rVV10", "starting_structure": "a guess, made by putting other elements into another crystal's structure, with its cell estimated from like compounds, by learned potentials and a fit to DFT's volumes"}, "ground_state": {"method": "r²SCAN+rVV10", "program": "dft", "energy_above_hull_meV_per_atom": 0, "magnetic_order": "none"}, "notes_on_the_results": {"notes": ["Among the atoms of Br, Vzz lies along 3 different directions.", "By Löwdin's projections, Br's p orbital along the axis of Vzz holds 1.76 electrons, and the two across it 1.89 each on average. These counts move charge from anions to cations, so they compare only between sites with like neighbours, and to about 0.03 electron. In our tests an imbalance of under 0.2 electron followed the gradient poorly."]}, "run_times": {"this_property": ["r²SCAN+rVV10 single point with electric field gradients (10 atoms, 5×5×5 k-mesh): 34 s on 4 vCPUs (Intel Xeon).", "r²SCAN+rVV10 single point (10 atoms, 5×5×5 k-mesh): 38 s on 4 vCPUs (Intel Xeon).", "Together these used 4.8 vCPU-minutes."]}}